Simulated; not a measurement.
{"formula": "TlCeMgS3", "space_group": "Pnma", "property": "Bader charges", "method": {"name": "r²SCAN+rVV10, with Bader's analysis of the density", "program": "our DFT code", "known_error": "In our tests on over 100 crystals, our DFT code's and VASP's mean charges of an element differed by 0.01 e in the median, and by about 0.3 e at most, in perchlorates, where our DFT code's match a calculation with all the electrons."}, "notes": ["Sites are numbered by element in the order of the structure's list, and are given only where an element's atoms differ by 0.05 e or more.", "A Bader charge is not an oxidation state: in a salt it's usually smaller, and in an alloy it also counts how the atoms share the space.", "Our own script averages the atoms' charges, and gives any maximum of the density on a bond between two like atoms of a non-metal or metalloid to those atoms.", "The values leave out spin–orbit coupling.", "The remaining notes are on the crystal's structure and ground state.", "r²SCAN leaves the 4f electron of trivalent Ce at the Fermi level, which can make an insulator a metal. A partly filled 4f shell has several states in r²SCAN, and a calculation can end in one that is up to 0.1 eV per atom above the lowest.", "r²SCAN+rVV10 can choose the wrong magnetic order, or give one to a crystal that really has none."], "caution": "The crystal's structure or ground state is in some doubt; see the notes after the results.", "values": {"mean_charges_e": {"Tl": 0.59, "Ce": 1.9, "Mg": 1.67, "S": -1.39}, "charges_of_unlike_sites_e": {"S1": -1.37, "S2": -1.46, "S3": -1.34}, "mean_basin_volumes_Å3": {"Tl": 29.7, "Ce": 20.6, "Mg": 5.9, "S": 30.6}}, "structure": {"cell": {"a": 11.53, "b": 4.288, "c": 11.975}, "sites": [["Tl", "4c", 0.1578, 0.25, 0.0115], ["Ce", "4c", 0.012, 0.25, 0.6698], ["Mg", "4c", 0.2498, 0.25, 0.298], ["S", "4c", 0.108, 0.25, 0.4451], ["S", "4c", 0.2788, 0.25, 0.7036], ["S", "4c", 0.456, 0.25, 0.3276]], "relaxed_in": "r²SCAN+rVV10", "starting_structure": "a calculated one from the Open Quantum Materials Database"}, "ground_state": {"method": "r²SCAN+rVV10", "program": "our DFT code", "energy_above_hull_meV_per_atom": 56, "magnetic_order": "ferromagnetic", "kind_of_order_is_decided_in_this_method": false}, "notes_on_the_results": {"notes": ["The remaining notes are on the crystal's structure and ground state.", "The magnetic order is undecided, since the lowest states are too close to rank with confidence.", "The gap depends on the order: in r²SCAN+rVV10 and on the same k-points, another state, with opposed spins and no net moment, has a gap that is 0.08 eV wider.", "Beside the open 4f shell of trivalent Ce, the gap in r²SCAN+rVV10 usually opens at the 4f levels, and one of this size was typically a third of HSE06's in our tests."]}, "run_times": {"this_property": ["Our DFT code, r²SCAN+rVV10 single point with Bader charges (24 atoms, 96 k-points, spin-polarised): 3.5 min on 16 vCPUs (Intel Xeon)."]}}